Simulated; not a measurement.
{"material": "LaPt₅ on InGaP₂(110)", "family": "metallic compounds on III–V and II–VI semiconductors", "design": {"semiconductor": "InGaP2", "face": "(110)", "contact": "LaPt5"}, "name": "LaPt₅ on InGaP₂(110)", "semiconductor": "InGaP2", "semiconductor_face": "(110)", "contact": "LaPt5", "contact_structure": "relaxed from COD 1523073", "contact_space_group": "P6/mmm", "spin": "none, so any magnetic order is left out", "terminating_element": null, "segregated_element": null, "method": "Periodic cells of alternating semiconductor and contact, each with two interfaces and its own orientation of the contact, which takes the strain. The learned potential PET-MAD chose each cell's endings and arrangement. Our DFT code then relaxed all but the semiconductor's middle in r²SCAN (PAW, 480 eV). A barrier joins r²SCAN's Fermi level to the bulk's HSE06 band edges through the electrostatic potential in that middle, with spin–orbit coupling in the valence edge. It and the interface energy are means of the cell's two interfaces. The interface energy is against the bulk semiconductor and the strained contact, whose strain energy is the learned potential's, at the chemical potentials given, which are in the middle of any range that is left free, and against the pure element for any added atoms. That with no reservoir has each cell at the potentials that favour it least, of those that the two crystals allow with the difference between the two mixed elements held as given. A relaxation has settled once its forces are under 0.12 eV/Å and the next step promises under 0.03 eV, or once they are under 0.35 eV/Å and two steps have gained under 0.03 eV.", "check_against_measurements": {"summary": "This method failed its comparison with measurements on such contacts. Against 47 published barriers of cleanly laid contacts on III–V crystals, nearly all pure metals and two on an antimony-covered face, it was 0.30 eV off (root mean square), and 0.19 eV too low on average. The difference between two contacts on one crystal was 0.22 eV off, which is worse than the 0.17 eV of predicting none, though the difference between two semiconductors under one metal did beat that. These compounds, the ordered alloys and interface energies are unchecked. So these values are this method's, and aren't known to be a real contact's.", "properties": {}}, "notes": ["with one cell, the barrier is that of the arrangement found, and another search could give a different one", "every interface is clean and at 0 K; the search lets the outer 3 to 4 Å of each crystal mix, which for a reactive metal can take up most or all of the contact, as that may be only 11 Å thick", "the search is short and can miss the lowest arrangement, and the barriers have no image lowering or band bending", "the k-mesh is shifted to leave out the zone's centre, so states at a band's very edge aren't sampled; a negative barrier means that the Fermi level lies in the band, and its size is rough", "VASP supplied the band edges' small steps from the k-mesh to the true extrema, and the spin–orbit shift", "the two mixed elements' chemical potentials differ as the energies of formation of InP and GaP do, or as nearly as the contact allows", "InGaP₂ is an ordered crystal, which stands for the alloy with equal parts"], "caution": "Some of these results are doubtful; see the notes after them.", "electron_barrier_eV": 0.89, "hole_barrier_eV": 0.84, "hse06_band_gap_eV": 1.73, "interface_energy_J_per_m2": 0.28, "interface_energy_with_no_reservoir_J_per_m2": 0.75, "values_are": "means over the cells", "cells_without_a_result": 0, "barrier_standard_error_eV": 0.14, "barrier_standard_error_is": "from the 0.14 eV by which such a contact's cells usually scatter", "chemical_potentials_against_the_elements_eV": {"In": -0.35, "Ga": -0.64, "P": -0.35, "La": -2.51, "Pt": -0.5}, "cells": [{"contact_face": "(10-10)", "contact_strains_percent": [1.2, -5.2], "area_angstrom2": 91.5, "formula": "Ga23In24La12P51Pt52", "electron_barrier_eV": 0.89, "hole_barrier_eV": 0.84, "interface_energy_J_per_m2": 0.28, "k_mesh": [4, 2, 1], "largest_force_eV_per_angstrom": 0.079, "relaxation_settled": true, "thickest_mixed_layer_angstrom": 1.1, "contact_atoms": 64, "contact_atoms_over_3.6_angstrom_from_the_semiconductors": 39, "structure_from_the_learned_potential": {"lattice_angstrom": [[4.002, 5.714, 0.0], [-12.006, 5.714, 0.0], [1.455, -3.063, 37.497]], "species": ["Pt", "Pt", "Pt", "Pt", "La", "La", "La", "La", "Pt", "Pt", "Pt", "Pt", "Pt", "In", "P", "In", "P", "In", "Pt", "P", "P", "Pt", "P", "P", "Ga", "Ga", "P", "P", "Ga", "Ga", "In", "In", "In", "In", "P", "P", "P", "P", "Ga", "P", "Ga", "P", "Ga", "P", "Ga", "P", "P", "In", "P", "In", "P", "In", "P", "In", "Ga", "P", "Ga", "P", "Ga", "P", "Ga", "P", "P", "In", "P", "In", "P", "In", "P", "In", "Ga", "P", "Ga", "P", "Ga", "P", "Ga", "P", "P", "In", "P", "In", "P", "In", "P", "In", "Ga", "P", "Ga", "P", "Ga", "P", "Ga", "P", "P", "P", "P", "In", "P", "In", "In", "In", "Ga", "Ga", "Ga", "P", "P", "Pt", "P", "Pt", "Pt", "In", "P", "Pt", "P", "P", "P", "Pt", "Pt", "Pt", "Pt", "Pt", "La", "La", "La", "La", "Pt", "Pt", "Pt", "Pt", "Pt", "Pt", "Pt", "Pt", "Pt", "Pt", "Pt", "Pt", "Pt", "Pt", "Pt", "Pt", "La", "La", "La", "La", "Pt", "Pt", "Pt", "Pt", "Pt", "Pt", "Pt", "Pt", "Pt", "Pt", "Pt", "Pt", "Pt", "Pt", "Pt", "Pt"], "cartesian_positions_angstrom": [[-5.817, 4.844, -16.14], [-6.824, 9.1, -16.05], [-0.888, 6.257, -16.001], [0.112, 1.929, -15.77], [-4.328, 9.808, -14.717], [-9.179, 8.35, -14.586], [-3.324, 5.564, -14.588], [1.438, 6.951, -14.477], [-1.519, 8.389, -14.494], [-6.225, 6.964, -14.473], [-0.399, 4.188, -14.238], [-7.582, 11.061, -14.257], [-5.872, 4.958, -12.729], [0.222, 1.641, -12.657], [-7.955, 10.079, -12.171], [-6.07, 8.179, -12.148], [0.157, 4.372, -12.042], [-2.203, 8.033, -12.046], [-1.923, 3.097, -11.966], [-3.853, 4.367, -11.851], [-8.007, 4.311, -11.835], [-9.879, 8.889, -11.639], [-1.971, 1.46, -10.269], [-10.007, 7.074, -10.142], [-8.011, 11.4, -10.048], [0.086, 5.753, -10.005], [-6.015, 6.937, -9.952], [-1.989, 6.907, -9.882], [-8.058, 5.672, -9.929], [-4.009, 5.608, -9.854], [-1.955, 2.817, -8.081], [-10.001, 8.539, -8.06], [-6.034, 8.563, -8.021], [-2.018, 8.59, -7.989], [-8.021, 10.138, -8.025], [0.037, 4.414, -8.017], [-8.04, 4.39, -7.945], [-3.978, 4.334, -7.903], [-8.004, 5.714, -6.003], [-6.003, 7.021, -6.003], [-4.002, 5.714, -6.003], [-2.001, 7.021, -6.003], [4.002, 5.714, -6.003], [-10.005, 7.021, -6.003], [0.0, 5.714, -6.003], [-2.001, 1.308, -6.003], [-8.004, 4.406, -4.002], [-6.003, 8.57, -4.002], [-4.002, 4.406, -4.002], [-6.003, 2.857, -4.002], [-8.004, 10.119, -4.002], [2.001, 2.857, -4.002], [0.0, 4.406, -4.002], [-2.001, 2.857, -4.002], [-8.004, 5.714, -2.001], [-6.003, 7.021, -2.001], [-4.002, 5.714, -2.001], [-2.001, 7.021, -2.001], [4.002, 5.714, -2.001], [-10.005, 7.021, -2.001], [0.0, 5.714, -2.001], [-2.001, 1.308, -2.001], [-8.004, 4.406, 0.0], [-6.003, 8.57, 0.0], [-4.002, 4.406, 0.0], [-6.003, 2.857, 0.0], [-8.004, 10.119, 0.0], [2.001, 2.857, 0.0], [0.0, 4.406, 0.0], [-2.001, 2.857, 0.0], [-8.004, 5.714, 2.001], [-6.003, 7.021, 2.001], [-4.002, 5.714, 2.001], [-2.001, 7.021, 2.001], [4.002, 5.714, 2.001], [-10.005, 7.021, 2.001], [0.0, 5.714, 2.001], [-2.001, 1.308, 2.001], [-8.004, 4.406, 4.002], [-6.003, 8.57, 4.002], [-4.002, 4.406, 4.002], [-6.003, 2.857, 4.002], [-8.004, 10.119, 4.002], [2.001, 2.857, 4.002], [0.0, 4.406, 4.002], [-2.001, 2.857, 4.002], [-8.004, 5.714, 6.003], [-6.003, 7.021, 6.003], [-4.002, 5.714, 6.003], [-2.001, 7.021, 6.003], [4.002, 5.714, 6.003], [-10.005, 7.021, 6.003], [0.0, 5.714, 6.003], [-2.001, 1.308, 6.003], [0.123, 4.322, 7.838], [-3.953, 4.34, 7.884], [-8.094, 4.435, 7.937], [-6.114, 8.621, 7.939], [-8.101, 10.105, 8.054], [-1.892, 2.824, 8.044], [-2.051, 8.626, 8.042], [-9.95, 8.329, 8.209], [0.669, 5.48, 9.766], [-3.49, 5.599, 9.758], [-8.541, 5.712, 9.905], [-6.453, 7.056, 10.037], [-2.256, 7.484, 10.315], [-8.91, 10.199, 10.416], [-1.77, 2.107, 10.558], [-9.969, 7.543, 10.879], [-0.046, 7.383, 11.165], [-4.38, 8.865, 11.193], [-0.004, 0.724, 11.209], [-1.355, 4.303, 11.296], [-7.616, 8.354, 11.36], [-3.737, 4.028, 11.515], [0.981, 3.948, 11.606], [-5.228, 5.949, 11.635], [-6.097, 8.166, 13.208], [-11.184, 6.743, 13.341], [0.247, 5.312, 13.385], [-4.834, 3.87, 13.444], [-8.025, 5.613, 13.46], [-2.759, 6.705, 13.504], [-1.886, 2.392, 13.668], [-8.889, 9.736, 13.696], [-5.409, 6.048, 14.873], [-6.361, 10.348, 14.949], [-0.394, 7.446, 15.003], [0.585, 3.196, 15.103], [-0.119, 0.676, 15.894], [-1.167, 4.997, 15.806], [-6.166, 3.559, 15.782], [-7.127, 7.83, 15.828], [1.361, 5.678, 15.904], [-3.67, 4.258, 15.892], [-4.623, 8.527, 15.593], [-9.635, 7.133, 15.712], [-1.889, 2.461, 16.738], [-2.943, 6.782, 16.633], [-7.953, 5.318, 16.597], [-8.878, 9.589, 16.749], [0.629, 3.181, 18.274], [-0.434, 7.51, 18.205], [-5.469, 6.038, 18.164], [-6.4, 10.309, 18.303], [2.668, 6.017, 18.3], [-2.39, 4.641, 18.199], [-3.519, 8.916, 18.192], [-8.437, 7.424, 18.267], [-1.865, 2.454, 19.795], [-2.97, 6.791, 19.72], [-7.947, 5.313, 19.832], [-8.886, 9.581, 19.878], [-9.643, 7.085, 20.817], [1.379, 5.67, 20.69], [-3.644, 4.266, 20.539], [-4.655, 8.575, 20.789], [-0.138, 0.652, 20.785], [-1.134, 5.007, 20.512], [-6.147, 3.547, 20.601], [-7.144, 7.812, 20.685]]}, "structure_relaxed_in_r2scan": {"lattice_angstrom": [[4.002, 5.714, 0.0], [-12.006, 5.714, 0.0], [1.45, -3.052, 37.519]], "species": ["Pt", "Pt", "Pt", "Pt", "La", "La", "La", "La", "Pt", "Pt", "Pt", "Pt", "Pt", "In", "P", "In", "P", "In", "Pt", "P", "P", "Pt", "P", "P", "Ga", "Ga", "P", "P", "Ga", "Ga", "In", "In", "In", "In", "P", "P", "P", "P", "Ga", "P", "Ga", "P", "Ga", "P", "Ga", "P", "P", "In", "P", "In", "P", "In", "P", "In", "Ga", "P", "Ga", "P", "Ga", "P", "Ga", "P", "P", "In", "P", "In", "P", "In", "P", "In", "Ga", "P", "Ga", "P", "Ga", "P", "Ga", "P", "P", "In", "P", "In", "P", "In", "P", "In", "Ga", "P", "Ga", "P", "Ga", "P", "Ga", "P", "P", "P", "P", "In", "P", "In", "In", "In", "Ga", "Ga", "Ga", "P", "P", "Pt", "P", "Pt", "Pt", "In", "P", "Pt", "P", "P", "P", "Pt", "Pt", "Pt", "Pt", "Pt", "La", "La", "La", "La", "Pt", "Pt", "Pt", "Pt", "Pt", "Pt", "Pt", "Pt", "Pt", "Pt", "Pt", "Pt", "Pt", "Pt", "Pt", "Pt", "La", "La", "La", "La", "Pt", "Pt", "Pt", "Pt", "Pt", "Pt", "Pt", "Pt", "Pt", "Pt", "Pt", "Pt", "Pt", "Pt", "Pt", "Pt"], "cartesian_positions_angstrom": [[-5.814, 4.835, -16.148], [-6.824, 9.086, -16.016], [-0.883, 6.243, -16.016], [0.106, 1.913, -15.818], [-4.308, 9.773, -14.74], [-9.196, 8.317, -14.63], [-3.314, 5.534, -14.634], [1.428, 6.978, -14.523], [-1.525, 8.375, -14.531], [-6.225, 6.955, -14.476], [-0.351, 4.164, -14.286], [-7.555, 11.079, -14.248], [-5.885, 5.008, -12.694], [0.185, 1.667, -12.668], [-7.958, 10.088, -12.168], [-6.081, 8.176, -12.159], [0.124, 4.391, -12.086], [-2.174, 8.03, -12.071], [-1.936, 3.122, -11.895], [-3.927, 4.284, -11.831], [-7.995, 4.296, -11.829], [-9.896, 8.9, -11.634], [-1.963, 1.42, -10.249], [-10.004, 7.082, -10.137], [-7.997, 11.392, -10.054], [0.068, 5.735, -10.015], [-6.012, 6.966, -9.936], [-1.996, 6.907, -9.892], [-8.039, 5.683, -9.936], [-4.024, 5.624, -9.866], [-1.95, 2.813, -8.077], [-10.007, 8.546, -8.045], [-6.038, 8.574, -8.002], [-2.019, 8.581, -7.99], [-8.024, 10.142, -8.025], [0.032, 4.416, -8.017], [-8.034, 4.392, -7.952], [-3.982, 4.331, -7.918], [-8.004, 5.714, -6.003], [-6.003, 7.021, -6.003], [-4.002, 5.714, -6.003], [-2.001, 7.021, -6.003], [4.002, 5.714, -6.003], [-10.005, 7.021, -6.003], [0.0, 5.714, -6.003], [-2.001, 1.308, -6.003], [-8.004, 4.406, -4.002], [-6.003, 8.57, -4.002], [-4.002, 4.406, -4.002], [-6.003, 2.857, -4.002], [-8.004, 10.119, -4.002], [2.001, 2.857, -4.002], [0.0, 4.406, -4.002], [-2.001, 2.857, -4.002], [-8.004, 5.714, -2.001], [-6.003, 7.021, -2.001], [-4.002, 5.714, -2.001], [-2.001, 7.021, -2.001], [4.002, 5.714, -2.001], [-10.005, 7.021, -2.001], [0.0, 5.714, -2.001], [-2.001, 1.308, -2.001], [-8.004, 4.406, 0.0], [-6.003, 8.57, 0.0], [-4.002, 4.406, 0.0], [-6.003, 2.857, 0.0], [-8.004, 10.119, 0.0], [2.001, 2.857, 0.0], [0.0, 4.406, 0.0], [-2.001, 2.857, 0.0], [-8.004, 5.714, 2.001], [-6.003, 7.021, 2.001], [-4.002, 5.714, 2.001], [-2.001, 7.021, 2.001], [4.002, 5.714, 2.001], [-10.005, 7.021, 2.001], [0.0, 5.714, 2.001], [-2.001, 1.308, 2.001], [-8.004, 4.406, 4.002], [-6.003, 8.57, 4.002], [-4.002, 4.406, 4.002], [-6.003, 2.857, 4.002], [-8.004, 10.119, 4.002], [2.001, 2.857, 4.002], [0.0, 4.406, 4.002], [-2.001, 2.857, 4.002], [-8.004, 5.714, 6.003], [-6.003, 7.021, 6.003], [-4.002, 5.714, 6.003], [-2.001, 7.021, 6.003], [4.002, 5.714, 6.003], [-10.005, 7.021, 6.003], [0.0, 5.714, 6.003], [-2.001, 1.308, 6.003], [0.123, 4.314, 7.83], [-3.952, 4.341, 7.888], [-8.084, 4.445, 7.945], [-6.11, 8.638, 7.928], [-8.092, 10.133, 8.066], [-1.894, 2.824, 8.035], [-2.055, 8.618, 8.04], [-9.923, 8.342, 8.203], [0.702, 5.492, 9.742], [-3.468, 5.59, 9.765], [-8.525, 5.708, 9.948], [-6.454, 7.116, 10.062], [-2.261, 7.482, 10.323], [-8.925, 10.229, 10.45], [-1.754, 2.117, 10.563], [-9.974, 7.572, 10.888], [-0.035, 7.395, 11.14], [-4.399, 8.851, 11.208], [-0.006, 0.773, 11.209], [-1.323, 4.327, 11.287], [-7.646, 8.369, 11.413], [-3.712, 4.015, 11.514], [1.004, 3.999, 11.598], [-5.261, 5.904, 11.599], [-6.102, 8.119, 13.255], [-11.164, 6.73, 13.339], [0.217, 5.313, 13.399], [-4.788, 3.913, 13.456], [-7.999, 5.575, 13.49], [-2.785, 6.707, 13.493], [-1.888, 2.39, 13.691], [-8.914, 9.716, 13.721], [-5.415, 6.037, 14.947], [-6.363, 10.331, 14.948], [-0.41, 7.449, 15.02], [0.58, 3.192, 15.132], [-0.143, 0.658, 15.857], [-1.191, 4.988, 15.792], [-6.192, 3.538, 15.749], [-7.148, 7.813, 15.853], [1.346, 5.682, 15.91], [-3.69, 4.241, 15.914], [-4.64, 8.523, 15.609], [-9.642, 7.108, 15.694], [-1.9, 2.457, 16.739], [-2.954, 6.773, 16.624], [-7.947, 5.306, 16.619], [-8.895, 9.584, 16.754], [0.621, 3.185, 18.283], [-0.433, 7.48, 18.22], [-5.47, 6.024, 18.201], [-6.406, 10.312, 18.285], [2.692, 6.025, 18.302], [-2.404, 4.641, 18.206], [-3.53, 8.898, 18.192], [-8.452, 7.422, 18.275], [-1.882, 2.455, 19.794], [-2.976, 6.787, 19.742], [-7.969, 5.295, 19.842], [-8.856, 9.59, 19.884], [-9.65, 7.1, 20.778], [1.377, 5.664, 20.68], [-3.639, 4.271, 20.577], [-4.651, 8.556, 20.823], [-0.144, 0.662, 20.788], [-1.127, 5.001, 20.493], [-6.145, 3.543, 20.583], [-7.142, 7.785, 20.7]]}}], "notes_on_the_results": {"notes": ["in cell 1 the two interfaces together are rich in the semiconductor's anions, as the search could choose among a face's endings and add atoms; a real contact with fewer to draw on could have another barrier", "the search could add or remove atoms at the chemical potentials given, as if from a reservoir, and the interface energy includes what that gained; had the two crystals been their only source, with pure elements left over or the alloy's proportions shifted, the same cells would give 0.75 J/m², or less if those elements reacted in turn"]}, "run_times": ["structure search with the learned potential PET-MAD, 2 runs (128 to 162 atoms): 626 to 814 s each on 16 vCPUs (AMD EPYC).", "r²SCAN relaxation in our DFT code (162 atoms): 162 s on 16 vCPUs (AMD EPYC).", "r²SCAN single point in our DFT code (162 atoms): 1,402 s on 16 vCPUs (Intel Xeon)."]}